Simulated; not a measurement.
{"material": "P6₃/mmc La(0001) on Fm-3m NiSi₂(111)", "family": "joints between two conductors", "design": {"substrate": "NiSi2", "film": "La", "fit": 1}, "method": "One abrupt interface between two stoichiometric slabs in vacuum, at 0 K, with the film strained to the substrate. Indices are on the axes of each space group's standard setting. Each crystal was relaxed beforehand in r²SCAN+rVV10 in VASP. The learned potential PET-MAD ranked its faces and endings, and with D3 chose the arrangement, and but for magnetic metals and some other magnets set the film's thinning and inner displacements and each slab's far face, which DFT holds as they are. r²SCAN+rVV10 in our DFT code (PAW, 480 eV, dipole correction) relaxed up to 6 Å on each side of the interface, and the same atoms of each slab alone, for up to three pairs of endings. The values are those of the pair with the highest work of separation less the cost of its two cuts, which is the potential's less what the bare slabs gain in DFT.", "check_against_measurements": {"summary": "The works were compared with published values for 30 pairs. The 6 pairs of solid elements, whose values rest on estimated surface energies, were 0.27 J/m² off (root mean square), but the 24 of a metal on a carbide, nitride or boride, mostly measured as liquid drops and then raised by 28% (the median by which the solid metals' calculated surface energies exceed their liquids' measured surface tensions), were 1.3 J/m² too high on average, and their differences hardly beat predicting none (1.15 against 1.26 J/m²). The work functions of 41 faces, nearly all of elements, were 0.31 eV off, and 0.11 eV too low on average. Works between other compounds, and the distance, are unchecked. About a fifth of the library was added after this comparison: most of its magnets, ordered alloys and semimetals, every crystal of over 24 atoms, and those with Pr, Nd or a noble gas.", "properties": {"work of separation": {"bar": "missed, with an error in a change of 1.18 J/m², against a bar of 0.45 and 1.44 for predicting no change", "least_change_taken_as_resolved": "1.45 J/m²"}, "contact potential": {"bar": "missed, with an error in a change of 0.41 eV, against a bar of 0.30 and 0.82 for predicting no change", "least_change_taken_as_resolved": "0.45 eV"}}}, "warnings": ["Nothing tests how far the two crystals would react in time, or whether this interface could be grown. Other faces, endings or oxygen contents can give very different values."], "caution": "Some of these results are doubtful; see the notes after them.", "substrate": {"formula": "NiSi2", "space_group": "Fm-3m", "lattice_lengths_A": [5.375, 5.375, 5.375], "face": "(111)", "cells_in_the_ending": 1, "outer_planes_before_relaxing": "Si, Ni at 0.8 Å, Si at 1.6 Å", "on_the_relaxed_bare_face": "each element's outermost atom lies at a depth of 0.0 Å for Si and 0.7 Å for Ni", "bare_work_function_eV": 4.65}, "film": {"formula": "La", "space_group": "P6_3/mmc", "lattice_lengths_A": [3.75, 3.75, 11.956], "face": "(0001)", "cells_in_the_ending": 1, "outer_planes_before_relaxing": "La, La at 3.0 Å", "note": "The lattice lengths are the unstrained crystal's, and the bare levels the strained film's.", "bare_work_function_eV": 3.38}, "fit": "1 cell of La(0001) on 1 of NiSi₂(111), with [2-1-10] along [10-1], in 12.5 Å² and 16 atoms; the film is strained by +1.3% and +1.3% in the plane and −1.3% along its normal", "values": {"work_of_separation_J_per_m2": 3.4, "shortest_distance_across_A": 2.98, "contact_potential_eV": -1.28}, "standard_errors": {}, "definitions": {"work_of_separation_J_per_m2": "The energy to part the interface into two relaxed slabs, with the film still strained.", "shortest_distance_across_A": "The shortest distance between an atom of the substrate and one of the film.", "contact_potential_eV": "The film's work function less the substrate's, on the bare faces that join."}, "search": ["the learned potential PET-MAD, with D3's dispersion, relaxed 32 placings, and has a work of separation of 3.47 J/m² for this one", "NiSi₂ ends, before relaxing and in one cell of its face, in Si, Ni at 0.8 Å, Si at 1.6 Å", "La ends, before relaxing and in one cell of its face, in La, La at 3.0 Å"], "other_endings": [], "bonding": "shortest distance across 2.98 Å (La–Si, the film's atom first); contacts within 1.17 times their covalent radii and 0.7 Å of both atoms' shortest: La–Si 32.0 per nm² at 2.98–3.49 Å, La–Ni 24.0 per nm² at 3.51–3.53 Å", "structure": {"cell_A": [[3.8, 0.0, 0.0], [-1.9, 3.291, 0.0], [0.0, 0.0, 34.56]], "symbols": "Si Ni Si Si Ni Si Si Ni Si Si Ni Si La La La La", "substrate_atoms": 12, "positions_from_the_learned_potential_A": [[-0.0, 2.2, 6.64], [3.8, 0.0, 7.4], [1.9, 1.1, 8.12], [3.8, 0.0, 9.69], [1.9, 1.1, 10.49], [-0.0, 2.2, 11.24], [1.9, 1.1, 12.79], [-0.0, 2.19, 13.56], [1.9, 3.29, 14.32], [-0.0, 2.19, 15.88], [3.8, 0.0, 16.61], [1.9, 1.09, 17.28], [0.77, 0.53, 27.92], [2.68, 1.62, 25.18], [1.01, 0.5, 22.34], [0.0, 2.19, 19.3]], "relaxed_positions_A": [[-0.0, 2.2, 6.64], [3.8, 0.0, 7.4], [1.9, 1.1, 8.12], [3.8, 0.0, 9.69], [1.9, 1.1, 10.49], [-0.0, 2.2, 11.24], [1.89, 1.11, 12.8], [-0.01, 2.21, 13.57], [1.89, 3.31, 14.34], [-0.01, 2.22, 15.9], [3.79, 0.03, 16.64], [1.89, 1.13, 17.36], [0.73, 0.42, 28.27], [2.64, 1.51, 25.53], [0.79, 0.55, 22.48], [0.01, 2.24, 19.39]], "largest_force_eV_per_A": 0.053}, "notes_on_the_results": {"warnings": ["The joined cell has rearranged, moving an atom of La in La by 2.7 Å, and another search could end elsewhere.", "Alone, the slab of La has rearranged, moving an atom of La by 2.2 Å, much as in the joined cell. Its bare levels are that slab's, and the work is measured against it."]}, "run_times": ["structure search with the learned potential PET-MAD and D3 (16 atoms): 99 s on 16 vCPUs (AMD EPYC).", "r²SCAN+rVV10 relaxation of a slab in our DFT code (16 atoms): 179 s on 16 vCPUs (Intel Xeon).", "r²SCAN+rVV10 single point of a slab in our DFT code, 2 runs (4 to 16 atoms): 54 to 95 s each on 16 vCPUs (Intel Xeon).", "r²SCAN+rVV10 relaxation of a slab in our DFT code (12 atoms): 37 s on 16 vCPUs (Intel Xeon).", "r²SCAN+rVV10 single point of a slab in our DFT code (12 atoms): 12 s on 16 vCPUs (Intel Xeon).", "r²SCAN+rVV10 relaxation of a slab in our DFT code (4 atoms): 44 s on 16 vCPUs (Intel Xeon)."]}